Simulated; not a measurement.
{"formula": "Hg0.491Mg0.509S", "space_group": "F-43m", "property": "random alloy", "of": {"alloy": "Hg1-xMgxS", "x": 0.509}, "method": {"name": "r²SCAN+rVV10 on a special quasirandom cell of 110 atoms, at 0 K and without the entropy of mixing; the gap is HSE06's without spin–orbit coupling, self-consistent on one k-point, plus what a dense mesh adds in the end members, and with degenerate band edges averaged", "program": "The DFT code, and icet 4.0 for the arrangement", "known_error": "In our tests on 14 alloys of tetrahedral semiconductors, the gap (with spin–orbit coupling, where that was calculated) was on average 0.2 eV narrower than the measured one (mostly at low temperature); outside the nitrides the bowing was on average 0.1 eV off, and usually too small; and six alloys' interaction parameters lay on average 0.03 eV from those fitted to phase diagrams, usually above."}, "notes": ["The distances are means over each shared site's 4 nearest atoms.", "The formation energy is relative to solid Hg, hcp Mg and orthorhombic S₈."], "structure": {"cell": {"a": 5.763}, "sites": [[{"Hg": 0.491, "Mg": 0.509}, "4a", 0, 0, 0], ["S", "4c", 0.25, 0.25, 0.25]], "relaxed_in": "r²SCAN+rVV10", "starting_structure": "one between the relaxed HgS and MgS, both begun in the structure of HgS, which is a measured one from the Crystallography Open Database"}, "values": {"band_gap_eV": 2.02, "band_gap_with_spin_orbit_eV": 1.97, "gap_type": "direct", "valence_top_at": "Γ", "conduction_bottom_at": "Γ", "bowing_at_this_x_eV": 2.0, "end_members_gaps_in_this_structure_eV": {"HgS": 0.39, "MgS": 4.57}, "mixing_energy_meV_per_atom": 6.2, "interaction_parameter_eV_per_shared_site": 0.049, "formation_energy_eV_per_atom": -0.927, "density_g_per_cm3": 4.96, "volume_Å3_per_atom": 23.93, "volume_above_vegards_law_percent": -0.3, "mean_nearest_neighbour_distances_Å": {"Hg–S": 2.55, "Mg–S": 2.44}}, "ground_state": {"method": "r²SCAN+rVV10", "program": "dft", "energy_above_hull_meV_per_atom": 57}, "notes_on_the_results": {"notes": ["The gap with spin–orbit coupling is HSE06's, less the 0.05 eV that the coupling takes from r²SCAN+rVV10's gap in this cell.", "Among measured and predicted phases the hull is of MgS (Fm-3m) and HgS (P3_221), and lies 51 meV per atom below the end members in this structure, from which the mixing energy is taken.", "The structure is the supercell's average, in HgS's symmetry, and the atoms lie up to 0.20 Å from its sites. A learned potential took the relaxation's first steps, and DFT finished it."]}, "run_times": {"this_property": ["r²SCAN+rVV10 single point, 4 runs (2 atoms): from 3 s (6×6×6 k-mesh, spin-polarised) to 6 s (1,024 k-points, spin-polarised, light settings) on 4 vCPUs (AMD EPYC), summing to 18 s.", "r²SCAN+rVV10 relaxation, 2 runs (2 atoms, 4 steps): 6 s (16×16×16 k-mesh) and 7 s (12×12×12 k-mesh) on 4 vCPUs (AMD EPYC).", "r²SCAN+rVV10 single point with band energies, 3 runs (2 atoms, 1,024 k-points): from 5 s (bands at 145 k-points) to 5 s (bands at 2 k-points) on 4 vCPUs (AMD EPYC), summing to 15 s.", "r²SCAN+rVV10 single point with density of states (2 atoms, 14×14×14 k-mesh): 4 s on 4 vCPUs (AMD EPYC).", "r²SCAN+rVV10+SOC single point with density of states (2 atoms, 14×14×14 k-mesh): 7 s on 16 vCPUs (AMD EPYC).", "r²SCAN+rVV10+SOC single point with band energies, 2 runs (2 atoms, 14×14×14 k-mesh): 7 s (with a search for the band edges over many further k-points) and 8 s (bands at 7 k-points) on 4 vCPUs (AMD EPYC).", "The learned potential PET-MAD, first guess at the structure, which DFT may not use (2 atoms): 10 s on 4 vCPUs (Intel Xeon).", "r²SCAN+rVV10 single point, 5 runs (2 atoms): from 4 s (1,024 k-points) to 11 s (440 k-points) on 4 vCPUs (Intel Xeon), summing to 35 s.", "r²SCAN+rVV10 relaxation, 3 runs (2 atoms): from 5 s (5×5×5 k-mesh, 2 steps) to 7 s (5×5×5 k-mesh, 5 steps) on 4 vCPUs (Intel Xeon), summing to 19 s.", "r²SCAN+rVV10 relaxation (110 atoms, 2×2×2 k-mesh, 4 steps): 2.8 min on 16 vCPUs (Intel Xeon).", "r²SCAN+rVV10 single point with band energies, 4 runs (2 atoms): from 3 s (6×6×6 k-mesh, bands at 9 k-points) to 6 s (55 k-points, bands at 2 k-points) on 4 vCPUs (Intel Xeon), summing to 19 s.", "r²SCAN+rVV10 single point with band energies (110 atoms, 1 k-point, bands at 1 k-point): 34 s on 16 vCPUs (Intel Xeon).", "The learned potential PET-MAD, relaxations of the shaken end members, with the choice of their supercell (110 atoms): 61 s on 4 vCPUs (AMD EPYC).", "HSE06 single point with band energies, 4 runs (2 atoms, bands at 2 k-points): from 5 s (5×5×5 k-mesh) to 16 s (55 k-points) on 16 vCPUs (Intel Xeon), summing to 38 s.", "icet and the learned potential PET-MAD, search for a special quasirandom structure, and its relaxation to start DFT from (110 atoms): 48 s on 4 vCPUs (Intel Xeon).", "r²SCAN+rVV10+SOC single point with band energies, 2 runs (2 atoms, 55 k-points, bands at 2 k-points): 8 to 10 s each on 4 vCPUs (Intel Xeon).", "r²SCAN+rVV10+SOC single point with band energies (110 atoms, 1 k-point, bands at 1 k-point): 2.7 min on 16 vCPUs (Intel Xeon).", "HSE06 single point with unfolded bands (110 atoms, 1 k-point, bands at 1 k-point): 18 min on 32 vCPUs (Intel Xeon).", "Together these used 12 vCPU-hours.", "Of these, the runs added for a random alloy's supercell (methods run: r²SCAN+rVV10, a learned potential, HSE06, r²SCAN+rVV10+SOC) used 12 vCPU-hours.", "A calculation may also rest on runs that weren't added for it.", "Its runs, timed or not, include those on its pure end members."]}}